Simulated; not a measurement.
{"formula": "Cs2SiH4F2", "space_group": "C2/m", "property": "orbital make-up of the electronic states", "method": {"name": "r²SCAN, with Löwdin's projections of the states", "program": "our DFT code", "known_error": "In our tests on 61 crystals, our DFT code and VASP agreed within 0.05 eV on a centre and 1 point on a share nine times in ten, but another choice of orbitals often changes a share by 10 to 60% of itself, and typically moves a centre by 0.1 eV, or by 0.3 for an early metal's d and 0.7 for a metal's p."}, "notes": ["Our DFT code projects the states on free atoms' orbitals, made orthogonal by Löwdin's method, and our own script averages over energy, so counts and shares are approximate.", "A shell's centre is the mean energy of the middle 80% of its filled states, over all its element's atoms, and its marks are the means around their 10% and 90% points. Its count includes its share of the bonds, so a formally empty shell has one too.", "What a shell has below the lowest energy that is counted, as in the 2s bands of N, O and F, is left out, so its count can be short.", "Energies are from the valence-band top, and states are counted down to −12 eV, or −17 for Cs 5p. A shell may have gaps between its marks, so its centre is a mean and needn't be a level. Weight in a distant band can pull a mark far out, and the centre too.", "The shares of the highest filled and the lowest empty state are means over any states that are degenerate with them. Those within 0.3 eV can differ, since a flatter band nearby can outweigh that state.", "The empty d shell of Cs isn't projected on, so the other atoms' shares take in part of that weight.", "These states are calculated without spin–orbit coupling, which would split Cs 5p.", "The remaining notes are on the crystal's structure and ground state.", "The gap in r²SCAN is typically 20 to 30% too narrow, by our tests."], "caution": "Some of these results are doubtful; see the notes after them.", "values": {"filled_shells": {"Cs 5p": {"electrons_per_atom": 6.0, "centre_eV": -7.92, "lower_mark_eV": -8.4, "upper_mark_eV": -6.6}, "Si 3p": {"electrons_per_atom": 2.0, "centre_eV": -4.06, "lower_mark_eV": -7.0, "upper_mark_eV": -2.3}, "H 1s": {"electrons_per_atom": 1.3, "centre_eV": -2.45, "lower_mark_eV": -7.6, "upper_mark_eV": -0.3}, "F 2p": {"electrons_per_atom": 5.7, "centre_eV": -4.88, "lower_mark_eV": -7.4, "upper_mark_eV": -2.8}}, "shares_within_0.3_eV_of_the_valence_band_top_percent": {"H 1s": 95, "the rest": 5}, "shares_within_0.3_eV_of_the_conduction_band_bottom_percent": {"H 1s": 3, "Si 3p": 3, "F 2p": 3, "the rest": 91}, "shares_of_the_highest_filled_state_percent": {"H 1s": 97, "the rest": 3}, "shares_of_the_lowest_empty_state_percent": {"Si 3p": 4, "F 2p": 3, "H 1s": 2, "the rest": 91}}, "structure": {"cell": {"a": 10.121, "b": 6.006, "c": 4.958, "beta": 92.89}, "sites": [["Cs", "4i", 0.3292, 0, 0.7232], ["Si", "2a", 0, 0, 0], ["H", "8j", 0.0595, 0.1863, 0.8172], ["F", "4i", 0.1498, 0, 0.2047]], "relaxed_in": "r²SCAN", "starting_structure": "a calculated one from the Alexandria database"}, "ground_state": {"method": "r²SCAN", "program": "our DFT code", "energy_above_hull_meV_per_atom": 37, "magnetic_order": "none"}, "notes_on_the_results": {"notes": ["The highest energy at which Cs 5p holds most of the states is −7.28 eV, and the next band begins 1.00 eV above that.", "The rest of the states lies in shells that aren't named, such as most elements' outer s, or in no orbital, as between the atoms. At the conduction-band bottom it is so large that the named shells are a poor description. Most metals' empty p shells aren't projected on, so their neighbours' counts and shares take in part of that weight."]}, "run_times": {"this_property": ["Our DFT code, r²SCAN single point with density of states (9 atoms, 5×5×5 k-mesh, 11×11×11 k-mesh for the density of states): 8 s on 16 vCPUs (Intel Xeon)."]}}